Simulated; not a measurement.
{"formula": "RbCeVO5", "space_group": "C2/c", "property": "band gap", "method": {"name": "HSE06, without phonons or spin–orbit coupling, but for the values that name the coupling", "program": "dft", "known_error": "In our three tests on gaps that end in an empty f level, HSE06 without spin–orbit coupling lay 0 to 1.1 eV above the measured optical gap."}, "notes": ["The change that spin–orbit coupling makes to the gap is from HSE06 made self-consistent with it.", "Coordinates of k are in the reciprocal axes of the conventional cell."], "structure": {"cell": {"a": 7.532, "b": 10.091, "c": 7.979, "beta": 114.03}, "sites": [["Rb", "4e", 0, 0.3359, 0.25], ["Ce", "4a", 0, 0, 0], ["V", "4e", 0, 0.6884, 0.25], ["O", "4e", 0, 0.0635, 0.25], ["O", "8f", 0.0848, 0.2128, 0.6218], ["O", "8f", 0.1811, 0.413, 0.8912]], "relaxed_in": "r²SCAN", "starting_structure": "a calculated one from the Alexandria database"}, "values": {"band_gap_eV": 3.89, "gap_type": "direct", "valence_top_at": "zone-boundary point k = (0, 1, 0)", "conduction_bottom_at": "zone-boundary point k = (0, 1, 0)", "least_direct_gap_eV": 3.89, "band_gap_with_spin_orbit_eV": 3.79, "gap_type_with_spin_orbit": "indirect, but nearly direct", "conduction_bottom_with_spin_orbit_at": "Γ", "least_direct_gap_with_spin_orbit_eV": 3.81}, "ground_state": {"method": "r²SCAN", "program": "dft", "energy_above_hull_meV_per_atom": 55, "band_gap_eV": 2.28, "magnetic_order": "none"}, "run_times": {"this_property": ["HSE06 single point with band energies, 2 runs (16 atoms): 85 s (18 k-points, bands at 5 k-points) and 3.6 min (45 k-points, bands at 6 k-points) on 16 vCPUs (Intel Xeon).", "r²SCAN+SOC single point with band energies (16 atoms, 24 k-points, with a search for the band edges over many further k-points): 27 s on 16 vCPUs (AMD EPYC).", "HSE06+SOC single point with band energies (16 atoms, 18 k-points, bands at 1 k-point): 6.3 min on 16 vCPUs (Intel Xeon).", "Together these used 3.1 vCPU-hours."]}}